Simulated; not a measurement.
{"formula": "Pb3Al2F12", "space_group": "P2_1/c", "property": "orbital make-up of the electronic states", "method": {"name": "r²SCAN, with Löwdin's projections of the states", "program": "our DFT code", "known_error": "In our tests on 61 crystals, our DFT code and VASP agreed within 0.05 eV on a centre and 1 point on a share nine times in ten, but another choice of orbitals often changes a share by 10 to 60% of itself, and typically moves a centre by 0.1 eV, or by 0.3 for an early metal's d and 0.7 for a metal's p."}, "notes": ["Our DFT code projects the states on free atoms' orbitals, made orthogonal by Löwdin's method, and our own script averages over energy, so counts and shares are approximate.", "A shell's centre is the mean energy of the middle 80% of its filled states, over all its element's atoms, and its marks are the means around their 10% and 90% points. Its count includes its share of the bonds, so a formally empty shell has one too.", "What a shell has below the lowest energy that is counted, as in the 2s bands of N, O and F, is left out, so its count can be short.", "Energies are from the valence-band top, and states are counted down to −12 eV, or −17 for Pb 6s. A shell may have gaps between its marks, so its centre is a mean and needn't be a level. Weight in a distant band can pull a mark far out, and the centre too.", "The shares of the highest filled and the lowest empty state are means over any states that are degenerate with them. Those within 0.3 eV can differ, since a flatter band nearby can outweigh that state.", "The rest of the states lies in shells that aren't named, such as most elements' outer s, or in no orbital, as between the atoms.", "These states are calculated without spin–orbit coupling, which would split Pb 6p.", "The remaining notes are on the crystal's structure and ground state.", "Without spin–orbit coupling, the gap in r²SCAN of a halide of Tl or Pb is typically about 10% too narrow.", "With spin–orbit coupling a gap in r²SCAN is usually too narrow, so it needn't be nearer the real one than the gap without."], "caution": "The crystal's structure or ground state is in some doubt; see the notes after the results.", "structure": {"cell": {"a": 9.424, "b": 9.576, "c": 13.72, "beta": 132.63}, "sites": [["Pb", "4e", 0.1554, 0.1158, 0.171], ["Pb", "4e", 0.2118, 0.5023, 0.0016], ["Pb", "4e", 0.2689, 0.7153, 0.2866], ["Al", "4e", 0.2285, 0.1383, 0.9183], ["Al", "4e", 0.4457, 0.6496, 0.6276], ["F", "4e", 0.052, 0.6338, 0.0576], ["F", "4e", 0.0659, 0.0819, 0.9372], ["F", "4e", 0.063, 0.2299, 0.3011], ["F", "4e", 0.1356, 0.0147, 0.7921], ["F", "4e", 0.2402, 0.7152, 0.4666], ["F", "4e", 0.28, 0.5351, 0.8417], ["F", "4e", 0.2995, 0.5967, 0.6599], ["F", "4e", 0.3382, 0.2363, 0.5489], ["F", "4e", 0.3427, 0.0815, 0.7179], ["F", "4e", 0.4015, 0.2022, 0.906], ["F", "4e", 0.4134, 0.0175, 0.0489], ["F", "4e", 0.4841, 0.6775, 0.1941]], "relaxed_in": "r²SCAN", "starting_structure": "a measured one from the Crystallography Open Database"}, "values": {"filled_shells": {"Pb 6s": {"electrons_per_atom": 1.9, "centre_eV": -4.05, "lower_mark_eV": -6.4, "upper_mark_eV": -0.2}, "Pb 6p": {"electrons_per_atom": 0.6, "centre_eV": -3.1, "lower_mark_eV": -4.5, "upper_mark_eV": -1.3}, "Al 3p": {"electrons_per_atom": 0.5, "centre_eV": -4.43, "lower_mark_eV": -6.1, "upper_mark_eV": -2.9}, "F 2p": {"electrons_per_atom": 5.7, "centre_eV": -2.72, "lower_mark_eV": -5.1, "upper_mark_eV": -1.3}}, "shares_within_0.3_eV_of_the_valence_band_top_percent": {"F 2p": 62, "Pb 6s": 34, "Pb 6p": 2, "the rest": 1}, "shares_within_0.3_eV_of_the_conduction_band_bottom_percent": {"Pb 6p": 79, "F 2p": 8, "Al 3p": 1, "Pb 6s": 1, "the rest": 11}, "shares_of_the_highest_filled_state_percent": {"F 2p": 62, "Pb 6s": 35, "Pb 6p": 2, "the rest": 1}, "shares_of_the_lowest_empty_state_percent": {"Pb 6p": 80, "F 2p": 9, "Al 3p": 1, "the rest": 10}}, "ground_state": {"method": "r²SCAN", "program": "our DFT code", "energy_above_hull_meV_per_atom": 0, "magnetic_order": "none"}, "notes_on_the_results": {"notes": ["The remaining notes are on the crystal's structure and ground state.", "The ground state's band edges weren't searched for again with spin–orbit coupling, so its gap with that may be too wide."]}, "run_times": {"this_property": ["Our DFT code, r²SCAN single point with density of states (68 atoms, 3×3×3 k-mesh, 6×6×6 k-mesh for the density of states): 3.8 min on 16 vCPUs (AMD EPYC)."]}}